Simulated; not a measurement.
{"formula": "ScHfCS", "space_group": "P-3m1", "property": "orbital make-up of the electronic states", "method": {"name": "r²SCAN, with Löwdin's projections of the states", "program": "our DFT code", "known_error": "In our tests on 61 crystals, our DFT code and VASP agreed within 0.05 eV on a centre and 1 point on a share nine times in ten, but another choice of orbitals often changes a share by 10 to 60% of itself, and typically moves a centre by 0.1 eV, or by 0.3 for an early metal's d and 0.7 for a metal's p."}, "notes": ["Our DFT code projects the states on free atoms' orbitals, made orthogonal by Löwdin's method, and our own script averages over energy, so counts and shares are approximate.", "A shell's centre is the mean energy of the middle 80% of its filled states, over all its element's atoms, and its marks are the means around their 10% and 90% points. Its count includes its share of the bonds, so a formally empty shell has one too.", "Energies are from the Fermi level, and states are counted down to −17 eV. A shell may have gaps between its marks, so its centre is a mean and needn't be a level. Weight in a distant band can pull a mark far out, and the centre too.", "Densities of states are of both spins, and are converged to about 5%, except beside narrow peaks and in dips. Those at the Fermi level are averaged over about 0.1 eV, so beside a steep edge they take in its tail.", "The rest of the states lies in shells that aren't named, such as most elements' outer s, or in no orbital, as between the atoms. Most metals' empty p shells aren't projected on, so their neighbours' counts and shares take in part of that weight.", "The d shell of Sc is wide enough to take in part of the neighbours' states, so its weight in the filled states and at the Fermi level can be too high.", "These states are calculated without spin–orbit coupling, which would split Hf 5d."], "structure": {"cell": {"a": 3.412, "c": 11.99}, "sites": [["Sc", "2d", "1/3", "2/3", 0.1007], ["Hf", "2d", "1/3", "2/3", 0.4002], ["C", "1a", 0, 0, 0], ["C", "1b", 0, 0, 0.5], ["S", "2d", "1/3", "2/3", 0.7467]], "relaxed_in": "r²SCAN", "starting_structure": "a calculated one from the Open Quantum Materials Database"}, "values": {"filled_shells": {"Sc 3d": {"electrons_per_atom": 1.7, "centre_eV": -3.23, "lower_mark_eV": null, "upper_mark_eV": -1.0}, "Hf 5d": {"electrons_per_atom": 2.9, "centre_eV": null, "lower_mark_eV": null, "upper_mark_eV": -0.8}, "C 2p": {"electrons_per_atom": 3.5, "centre_eV": -3.01, "lower_mark_eV": -5.0, "upper_mark_eV": -1.7}, "S 3p": {"electrons_per_atom": 4.7, "centre_eV": -4.92, "lower_mark_eV": -6.5, "upper_mark_eV": -3.0}}, "states_at_the_fermi_level_per_eV_per_atom": 0.22, "mean_states_per_eV_per_atom_in_ranges_from_the_fermi_level": {"−1.5 to 0 eV": 0.17, "−0.3 to 0 eV": 0.21, "0 to 0.3 eV": 0.29, "0 to 1.5 eV": 0.29}, "shares_at_the_fermi_level_percent": {"Sc 3d": 56, "Hf 5d": 32, "S 3p": 4, "C 2p": 4, "the rest": 5}, "states_at_the_fermi_level_per_eV_per_atom_of_its_element": {"Sc 3d": 0.49, "Hf 5d": 0.28, "C 2p": 0.031, "S 3p": 0.031}}, "ground_state": {"method": "r²SCAN", "program": "our DFT code", "energy_above_hull_meV_per_atom": 82, "magnetic_order": "none"}, "notes_on_the_results": {"notes": ["Part of Hf 5d lies far down, among the s bands, which pull its lower mark down to −10.8 eV, and can pull its centre too, which comes out at −4.27 eV, so neither is given as a value.", "Part of Sc 3d lies far down, among the s bands, which pull its lower mark down to −9.1 eV, so that isn't given as a value.", "Within 1.5 eV of the Fermi level the density of states, per eV and atom and averaged over about 0.1 eV, is highest (0.48) at the lower end of that range. Within 1.5 eV of the Fermi level it is lowest (0.11) at −1.00 eV."]}, "run_times": {"this_property": ["Our DFT code, r²SCAN single point with density of states (8 atoms, 432 k-points, 2,904-point k-mesh for the density of states): 15 s on 16 vCPUs (Intel Xeon)."]}}